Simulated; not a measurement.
{"formula": "AgGaSe2", "space_group": "I-42d", "property": "relaxed structure and ground state", "method": {"name": "vdW-DF2", "program": "VASP 6.6.1", "in_general": "The crystal is relaxed with density functional theory in VASP, a plane-wave PAW code, using vdW-DF2, a nonlocal van der Waals functional, with spin. DFT starts from a learned potential's guess (PET-MAD or PET-OMat) where that lies near the starting structure, and from the starting structure too where the guess goes far. A few collinear magnetic orders are tried wherever a moment survives, and the relaxation keeps the starting symmetry unless such an order lowers it. All this is at 0 K, for perfectly ordered crystals, without zero-point energy, spin–orbit coupling or a Hubbard U. VASP gives the energies, forces and stresses, and our own optimiser moves the atoms and the cell, with the stress corrected for the finite cutoff."}, "structure": {"cell": {"a": 6.266, "c": 11.538}, "sites": [["Ag", "4a", 0, 0, 0], ["Ga", "4b", 0, 0, 0.5], ["Se", "8d", 0.2814, 0.25, 0.125]], "relaxed_in": "vdW-DF2", "starting_structure": "a measured one from the Crystallography Open Database", "before_relaxation": {"space_group": "I-42d", "cell": {"a": 5.973, "c": 10.88}, "sites": [["Ag", "4a", 0, 0, 0], ["Ga", "4b", 0, 0, 0.5], ["Se", "8d", 0.27, 0.25, 0.125]]}}, "values": {"volume_Å3_per_atom": 28.31, "density_g_per_cm3": 4.92, "formation_energy_eV_per_atom": -0.453, "band_gap_eV": 0.0, "magnetic_order": "none"}, "measured": ["Measured at an unlisted temperature: a = 5.973 Å and c = 10.880 Å (Hahn et al., Zeitschrift für anorganische und allgemeine Chemie, 1953; COD 1509351). The relaxed volume is 16.7% larger. In the measured cell, the relaxed fractional coordinates put every atom within 0.07 Å of its measured place."], "notes_on_the_results": {"notes": ["Relaxed AgGaSe₂: space group I-42d, 8 atoms in the primitive cell, 28.31 Å³ per atom, 4.92 g/cm³", "Neighbours: Ag has 4 Se at 2.76 Å [AgSe₄ tetrahedron, angles 106 to 117°]. Ga has 4 Se at 2.53 Å [GaSe₄ tetrahedron]. Se has 2 Ga at 2.53 Å and 2 Ag at 2.76 Å.", "Formation energy: −0.453 eV per atom, from fcc Ag (space group Fm-3m), α-Ga (space group Cmce) and trigonal Se (space group P3_121).", "Magnetism: no moments. No lower state came from starting with parallel spins.", "Band gap (vdW-DF2): none, or under 0.05 eV, as the valence and conduction bands touch or nearly do. They are at most 0.01 eV apart, and the search goes no further. The density of states at the Fermi level, averaged over about 0.1 eV, is under 0.02 per eV per atom."]}, "run_times": {"this_calculation": ["VASP, vdW-DF2 single point, 4 runs (8 atoms): from 40 s (3×3×3 k-mesh, spin-polarised, light settings) to 69 s (200 k-points) on 16 vCPUs, summing to 3.7 min.", "The learned potential PET-OMat, finite-difference Hessian to precondition DFT's relaxation (8 atoms): 8 s on 4 vCPUs (AMD EPYC).", "VASP, vdW-DF2 relaxation (8 atoms, 5×5×5 k-mesh, 3 steps): 2.9 min on 16 vCPUs (Intel Xeon).", "VASP, vdW-DF2 single point with band energies (8 atoms, 5×5×5 k-mesh, bands at 300 k-points): 4.5 min on 16 vCPUs (Intel Xeon).", "Together these used 3.0 vCPU-hours."]}}